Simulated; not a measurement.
{"formula": "Ag3Sn2Ge3P6", "space_group": "I-43m", "property": "point defect", "of": {"defect": "N on P's site"}, "method": {"name": "r²SCAN supercell at one k-point, searched from several starting structures in PBEsol, corrected for its size, and set against HSE06's band edges", "program": "VASP 6.6.1, with our DFT code for the band edges and the permittivity, and pydefect 0.10.1 for the correction", "known_error": "This sort of defect wasn't checked systematically, but donors' levels deeper than 0.1 eV were 0.4 eV from measured ones on average, and anion vacancies' 0.6 eV; formation energies were 0.5 eV off for Schottky and Frenkel pairs, nearly all in halides, and a like calculation of neutral oxygen vacancies was 0.8 eV off."}, "notes": ["Charges from +2 to −2 were calculated, in a supercell of 56 atoms whose images lie 10.5 Å apart. There, at one mean-value k-point, away from Γ, VASP relaxed 16 defect structures with PBEsol, and then, with r²SCAN, the best at each charge that the defect held. A relaxation stops, often at its first step in the second functional, once it is predicted to gain under 4 meV more in the first or 8 meV in the second, and that gain is counted. One that runs out of steps may have up to 50 meV left. The size correction (after Kumagai and Oba) uses a static permittivity of 19.5, from our DFT code's perturbation theory with r²SCAN. That functional gives this crystal a direct gap of only 0.35 eV, so the permittivity is a rough one, from a coarse k-mesh that avoids the points of high symmetry.", "N₂ is taken as no richer than at 1000 K and 1 bar, and all else is at 0 K.", "An electron that might trap itself beside it wasn't sought. Only the nearest neighbours are listed, so longer bonds may be left out."], "caution": "The crystal's structure or ground state is in some doubt; see the notes after the results.", "structure": {"cell": {"a": 10.541}, "sites": [["Ag", "12e", 0.1941, 0, 0], ["Sn", "8c", 0.2064, 0.2064, 0.2064], ["Ge", "12d", 0.25, 0.5, 0], ["P", "24g", 0.1253, 0.1253, 0.6341]], "relaxed_in": "r²SCAN", "starting_structure": "a measured one from the Crystallography Open Database"}, "values": {"host_band_gap_eV": 0.5, "stable_charges": [0], "transition_levels": [], "formation_energy_with_fermi_level_at_valence_band_top_eV": {"0": 2.01, "-2": 3.8}, "formation_energy_with_fermi_level_in_mid_gap_eV": 2.01, "growth_for_these_energies": {"favours_the_defect": "most", "chemical_potentials_from_elements_at_0_K_eV": {"N": -1.03, "P": -0.17}, "in_equilibrium_with": ["elemental Ag", "elemental Ge", "N₂ gas at 1000 K and 1 bar", "elemental Sn"]}}, "ground_state": {"method": "r²SCAN", "program": "our DFT code", "energy_above_hull_meV_per_atom": 0, "magnetic_order": "none"}, "notes_on_the_results": {"notes": ["Aligned by the mean electrostatic potential, HSE06's valence-band top lies 0.08 eV below r²SCAN's, and its conduction-band bottom 0.09 eV above r²SCAN's, whose gap is 0.33 eV with the supercell's settings. These values leave out spin–orbit coupling, which hardly changes the ground state's gap. Unless it is said below, a deep level stays put while those edges move, so its depth changes by that edge's shift.", "The defect is neutral at every Fermi level, with no level in the gap. No negative state was found to be stable in the gap (though the crossing (0/−2) lies only 0.39 eV inside the conduction band).", "At a charge of 0, it has 2 Ge at 1.91 Å and 1 Sn at 2.25 Å, where P had 2 Ge at 2.34 Å, 1 Ag at 2.60 Å and 1 Sn at 2.62 Å (of which 1 Ag is now 3.25 Å away), and lies 0.5 Å off the site.", "At a charge of −2 it or the atoms near it can rearrange, but the best such structure that was found misses being stable by 0.79 eV where it comes nearest: it has 1 Ge at 1.82 Å, 1 Sn at 2.15 Å and 1 Ag at 2.38 Å, where P had 2 Ge at 2.34 Å, 1 Ag at 2.60 Å and 1 Sn at 2.62 Å (of which 1 Ge is now 2.87 Å away), and lies 0.8 Å off the site.", "The remaining notes are on the crystal's structure and ground state.", "The ground state's band edges weren't searched for again with spin–orbit coupling, so its gap with that may be too wide.", "In r²SCAN, a gap as narrow as this crystal's is often half the real one, or less."]}, "run_times": {"this_property": ["Our DFT code, r²SCAN single point (28 atoms, 3×3×3 k-mesh): 25 s on 4 vCPUs (AMD EPYC).", "Our DFT code, HSE06 single point with band energies (28 atoms, 3×3×3 k-mesh, bands at 4 k-points): 2.5 min on 32 vCPUs (AMD EPYC).", "Our DFT code, r²SCAN single point with band energies (28 atoms, 32 k-points, bands at 4 k-points): 43 s on 4 vCPUs (AMD EPYC).", "Our DFT code, r²SCAN DFPT permittivity and Born charges with their ground state (28 atoms, 3×3×3 k-mesh): 13 min on 16 vCPUs (AMD EPYC).", "Our DFT code, r²SCAN DFPT Γ-point phonons with their ground state (28 atoms, 3×3×3 k-mesh): 43 min on 16 vCPUs (AMD EPYC).", "pydefect, finite-size charge corrections, 14 runs: 2 to 3 s each on 4 vCPUs, summing to 32 s.", "Its runs, timed or not, include those on the perfect crystal, and any on an element, but not those behind its hull of competing phases."]}}